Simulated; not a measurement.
{"formula": "Zn2GaO2N", "space_group": "Cmc2_1", "property": "dielectric response", "method": {"name": "r²SCAN perturbation theory, at 0 K", "program": "dft", "known_error": "In our tests against measurements, in r²SCAN, electronic permittivities of main-group and closed-shell compounds were typically 4% too high (65 crystals), and static ones under 20 were 4% off (85, mostly measured at room temperature)."}, "notes": ["The indices and the reflectance, at normal incidence, hold well below the gap and above the vibrations, and the polarisability is by Clausius and Mossotti's relation. A single permittivity is a mean over directions, and the single index and the reflectance follow from the mean electronic permittivity. The principal indices are listed lowest first, and the birefringence is their spread.", "Tensors have x along a and y in the plane of a and b, and a Born tensor is that of the atom at its site's listed position, with a row for each direction of the field.", "The listed frequencies are harmonic, at Γ and transverse, with each degenerate set given once. Stability away from Γ wasn't calculated.", "The static permittivity is for a cell that keeps its shape, so it leaves out any part from a piezoelectric strain.", "The remaining notes are on the crystal's structure and ground state.", "The gap of an oxide of Zn, Cd, In or tetravalent Sn in r²SCAN is often half the real one."], "caution": "Some of these results are doubtful; see the notes after them.", "structure": {"cell": {"a": 9.607, "b": 5.59, "c": 5.229}, "sites": [["Zn", "8b", 0.1613, 0.1707, 0], ["Ga", "4a", 0, 0.3443, 0.4941], ["O", "8b", 0.1602, 0.1729, 0.6118], ["N", "4a", 0, 0.3433, 0.1331]], "relaxed_in": "r²SCAN", "starting_structure": "a calculated one from the Alexandria database"}, "values": {"static_permittivity": 9.71, "electronic_permittivity": 4.7, "ionic_permittivity": 5.01, "refractive_index": 2.17, "principal_refractive_indices": [2.15, 2.164, 2.191], "birefringence": 0.04, "reflectance_below_the_gap": 0.136, "electronic_polarisability_Å3_per_formula_unit": 9.26, "static_permittivity_tensor": [[9.17, 0, 0], [0, 9.38, 0], [0, 0, 10.6]], "electronic_permittivity_tensor": [[4.62, 0, 0], [0, 4.68, 0], [0, 0, 4.8]], "born_charges_e": [{"site": "Zn", "mean": 2.09, "tensor": [[2.12, 0.02, 0.01], [-0.09, 2.08, -0.02], [-0.03, 0.02, 2.07]]}, {"site": "Ga", "mean": 2.67, "tensor": [[2.43, 0, 0], [0, 2.67, 0.01], [0, 0.04, 2.9]]}, {"site": "O", "mean": -2.31, "tensor": [[-2.4, 0.15, -0.06], [0.26, -2.28, 0.04], [-0.1, 0.07, -2.24]]}, {"site": "N", "mean": -2.24, "tensor": [[-1.88, 0, 0], [0, -2.27, 0.09], [0, 0.1, -2.57]]}], "infrared_active_frequencies_cm-1": [107, 147, 158, 172, 175, 200, 204, 237, 251, 265, 307, 370, 409, 412, 430, 432, 465, 514, 526, 555, 604, 629, 651, 694, 721], "permittivity_that_each_adds": [0.0, 0.01, 0.06, 0.13, 0.0, 0.01, 0.03, 0.07, 0.05, 0.01, 0.01, 1.47, 1.15, 0.61, 0.58, 0.03, 0.0, 0.22, 0.2, 0.05, 0.01, 0.1, 0.09, 0.1, 0.01], "other_optical_frequencies_cm-1": [106, 150, 167, 236, 404, 458, 501, 574], "highest_polar_longitudinal_frequency_cm-1": 739}, "ground_state": {"method": "r²SCAN", "program": "dft", "energy_above_hull_meV_per_atom": 18, "magnetic_order": "none"}, "notes_on_the_results": {"notes": ["The k-mesh may be coarse for the vibrations. It wasn't refined further, since a small error in their forces would change the static permittivity by under 4%.", "Of the 5.01 that the ions add to the mean permittivity, 1.47 comes from the vibration at 370 cm⁻¹ (kinetic energy 85% O), 1.15 from that at 409 cm⁻¹ (84% O) and 0.61 from that at 412 cm⁻¹ (89% O). The lowest vibration that adds 0.1 or more is at 172 cm⁻¹ (55% Zn and 39% Ga), and adds 0.13. The polar vibrations' mean frequency, weighted by what each adds and taken over inverse squares, is 378 cm⁻¹. That leaves out those under 172 cm⁻¹, which together add only 0.07.", "The lowest optical vibration's kinetic energy is 70% Zn and 17% Ga, and the highest one's 94% N."]}, "run_times": {"this_property": ["r²SCAN DFPT Γ-point phonons, permittivity and Born charges with their ground state (12 atoms, 5×5×5 k-mesh, 5×5×5 k-mesh for the density and further k-points of its own for the field's response): 4.1 min on 4 vCPUs (Intel Xeon Platinum 8488C)."]}}